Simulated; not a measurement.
{"formula": "Ga2AsS4", "space_group": "P4/nnc", "property": "spin–orbit splittings at the band edges", "method": {"name": "r²SCAN with spin–orbit coupling", "program": "dft", "known_error": "In our tests on 11 semiconductors with no atom heavier than tellurium, r²SCAN's split-off energies were typically 5% under the measured ones (in Carrier and Wei, arXiv:cond-mat/0403409), while its gaps are usually too narrow, and its spin splittings have had only one test against measurement (Sakano et al., arXiv:1205.3005)."}, "notes": ["The bands, and so the gap, were made self-consistent with spin–orbit coupling, with no atom moved.", "The crystal has an inversion, which with time reversal keeps every level twofold, so no band's spins are split.", "Coordinates of k are in the reciprocal axes of the conventional cell.", "The remaining notes are on the crystal's structure and ground state.", "The gap in r²SCAN is typically 20 to 30% too narrow, by our tests."], "structure": {"origin_choice": 2, "cell": {"a": 7.228, "c": 12.093}, "sites": [["Ga", "4c", 0.25, 0.75, 0.75], ["Ga", "4d", 0.25, 0.75, 0], ["As", "4e", 0.25, 0.25, 0.138], ["S", "16k", 0.0745, 0.5886, 0.6264]], "relaxed_in": "r²SCAN", "starting_structure": "a guess, made by putting other elements into another crystal's structure, and relaxing or resizing it with learned potentials"}, "values": {"r²SCAN_gap_without_the_coupling_eV": 2.33, "r²SCAN_gap_with_the_coupling_eV": 2.29, "valence_top_at": "near k = (0.5, 0.5, 0.42)", "conduction_bottom_at": "near k = (0.19, 0.19, 0)", "valence_spin_splitting_meV": 0, "valence_spin_splitting_coefficient_α_eV_Å": 0, "conduction_spin_splitting_meV": 0, "conduction_spin_splitting_coefficient_α_eV_Å": 0}, "ground_state": {"method": "r²SCAN", "program": "dft", "energy_above_hull_meV_per_atom": 64, "magnetic_order": "none"}, "notes_on_the_results": {"notes": ["Without the coupling, neither edge is a threefold level that lies clear of the other bands, so no split-off energy is given."]}, "run_times": {"this_property": ["r²SCAN+SOC single point with band energies (28 atoms, 16 k-points, with a search for the band edges over many further k-points): 25 s on 16 vCPUs (AMD EPYC)."]}}